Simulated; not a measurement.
{"material": "PtGa₂ on β-Ga₂O₃(001)", "family": "contacts to zinc oxide and gallium oxide", "design": {"semiconductor": "beta-Ga2O3", "face": "(001)", "contact": "PtGa2"}, "name": "PtGa₂ on β-Ga₂O₃(001)", "semiconductor": "beta-Ga2O3", "semiconductor_face": "(001)", "contact": "PtGa2", "contact_structure": "fluorite type", "contact_space_group": "Fm-3m", "spin": "none, so any magnetic order is left out", "terminating_element": null, "segregated_element": null, "method": "Periodic cells of alternating semiconductor and contact, each with two interfaces and its own orientation of the contact, which takes the strain. The learned potential PET-MAD chose each cell's endings and arrangement. The DFT code then relaxed all but the semiconductor's middle in r²SCAN (PAW, 480 eV). A barrier joins r²SCAN's Fermi level to the bulk's HSE06 band edges through the electrostatic potential in that middle. It and the interface energy are means of the cell's two interfaces. The interface energy is against the bulk semiconductor and the strained contact, whose strain energy is the learned potential's, at the chemical potentials given, which are in the middle of any range that is left free, and against the pure element for any added atoms. That with no reservoir has each cell at the potentials that favour it least, of those that the two crystals allow. A relaxation has settled once its forces are under 0.12 eV/Å and the next step promises under 0.03 eV, or once they are under 0.35 eV/Å and two steps have gained under 0.03 eV.", "check_against_measurements": {"summary": "This method failed its comparison with measurements on such contacts. Against published electron barriers of 28 contacts on ZnO and β-Ga₂O₃, it was 0.57 eV off (root mean square), and 0.28 eV too low on average. The difference between two contacts was 0.75 eV off, which is worse than the 0.25 eV of predicting none, as it makes barriers vary with the metal far more than measured ones do. Compounds and interface energies are unchecked. That comparison came before the search was made to favour stoichiometric faces, and a rerun of most of its cases was still worse than predicting none. The calculated gaps of ZnO and β-Ga₂O₃ are only 2.50 and 4.19 eV, against a measured 3.35 (as quoted in Allen's thesis, University of Canterbury, 2008) and 4.88 (as quoted by Mock et al., Physical Review B 96, 245205, 2017), so hole barriers are probably too low. So these values are this method's, and aren't known to be a real contact's.", "properties": {}}, "notes": ["every interface is clean and at 0 K; the search lets the outer 3 to 4 Å of each crystal mix, which for a reactive metal can take up most or all of the contact, as that may be only 11 Å thick", "the search is short and can miss the lowest arrangement, and the barriers have no image lowering or band bending", "the k-mesh is shifted to leave out the zone's centre, so states at a band's very edge aren't sampled; a negative barrier means that the Fermi level lies in the band, and its size is rough", "in choosing the cells, any more or less O than a stoichiometric face has was priced at whichever end of the semiconductor's range of chemical potentials favours it least"], "caution": "Some of these results are doubtful; see the notes after them.", "electron_barrier_eV": 0.85, "hole_barrier_eV": 3.33, "hse06_band_gap_eV": 4.19, "interface_energy_J_per_m2": 1.26, "interface_energy_with_no_reservoir_J_per_m2": 1.38, "values_are": "means over the cells", "cells_without_a_result": 0, "barrier_standard_error_eV": 0.27, "barrier_standard_error_is": "from these cells' scatter", "chemical_potentials_against_the_elements_eV": {"Ga": -0.47, "O": -3.16, "Pt": -0.95}, "cells": [{"contact_face": "(110)", "contact_strains_percent": [5.4, -5.4], "area_angstrom2": 74.5, "formula": "Ga106O96Pt21", "electron_barrier_eV": 0.93, "hole_barrier_eV": 3.25, "interface_energy_J_per_m2": 1.13, "k_mesh": [4, 4, 1], "largest_force_eV_per_angstrom": 0.025, "relaxation_settled": true, "thickest_mixed_layer_angstrom": 0.0, "contact_atoms": 63, "contact_atoms_over_3.6_angstrom_from_the_semiconductors": 45, "structure_from_the_learned_potential": {"lattice_angstrom": [[4.557, 6.128, 0.0], [-7.596, 6.128, 0.0], [2.492, 1.808, 37.461]], "species": ["Ga", "Ga", "Ga", "Ga", "Ga", "Pt", "Ga", "Pt", "Pt", "Ga", "Ga", "Pt", "Pt", "Ga", "Ga", "Pt", "Ga", "Ga", "O", "O", "O", "O", "Ga", "Ga", "Ga", "Ga", "O", "O", "O", "O", "Ga", "Ga", "Ga", "Ga", "O", "O", "O", "O", "O", "O", "O", "O", "Ga", "Ga", "Ga", "Ga", "O", "O", "O", "O", "Ga", "Ga", "Ga", "Ga", "O", "O", "O", "O", "O", "O", "O", "O", "Ga", "Ga", "Ga", "Ga", "O", "O", "O", "O", "Ga", "Ga", "Ga", "Ga", "O", "O", "O", "O", "O", "O", "O", "O", "Ga", "Ga", "Ga", "Ga", "O", "O", "O", "O", "Ga", "Ga", "Ga", "Ga", "O", "O", "O", "O", "O", "O", "O", "O", "Ga", "Ga", "Ga", "Ga", "O", "O", "O", "O", "Ga", "Ga", "Ga", "Ga", "O", "O", "O", "O", "O", "O", "O", "O", "Ga", "Ga", "Ga", "Ga", "O", "O", "O", "O", "Ga", "Ga", "Ga", "Ga", "O", "O", "O", "O", "O", "O", "O", "O", "Ga", "Ga", "Ga", "Ga", "O", "O", "O", "O", "Ga", "Ga", "Ga", "Ga", "O", "O", "O", "O", "O", "O", "O", "O", "Ga", "Ga", "Ga", "Ga", "O", "O", "O", "O", "Ga", "Ga", "Ga", "Ga", "O", "O", "O", "O", "Ga", "Ga", "Pt", "Ga", "Ga", "Pt", "Pt", "Ga", "Ga", "Pt", "Pt", "Ga", "Pt", "Ga", "Ga", "Ga", "Ga", "Ga", "Ga", "Ga", "Ga", "Ga", "Ga", "Ga", "Pt", "Pt", "Pt", "Ga", "Ga", "Ga", "Ga", "Ga", "Ga", "Pt", "Pt", "Pt", "Ga", "Ga", "Ga", "Ga", "Ga", "Ga", "Pt", "Pt", "Pt"], "cartesian_positions_angstrom": [[-3.408, 8.558, -14.71], [0.315, 8.333, -14.684], [-3.014, 11.665, -14.716], [-3.922, 5.341, -14.596], [-0.094, 2.528, -14.517], [-5.606, 7.272, -14.485], [0.429, 5.361, -14.412], [2.479, 6.977, -14.463], [-1.724, 6.742, -14.199], [-2.201, 2.663, -12.768], [-5.419, 9.093, -12.777], [-3.008, 10.019, -12.722], [-4.449, 3.74, -12.654], [2.848, 5.64, -12.399], [-5.898, 5.775, -12.415], [-0.149, 3.992, -12.255], [-2.512, 5.344, -12.238], [-0.827, 7.658, -12.0], [-0.07, 6.434, -10.758], [2.99, 6.299, -10.697], [-6.058, 6.349, -10.674], [-2.958, 6.246, -10.662], [-3.056, 9.539, -10.297], [0.067, 9.594, -10.192], [-1.395, 3.36, -10.104], [1.422, 3.351, -10.185], [-1.5, 8.485, -10.007], [-4.582, 8.523, -9.932], [-2.974, 2.412, -9.862], [0.02, 2.287, -9.61], [-0.003, 0.41, -9.492], [1.486, 6.627, -9.519], [-4.54, 6.626, -9.509], [-1.516, 6.59, -9.393], [-3.037, 10.803, -8.889], [1.47, 4.714, -8.887], [-4.535, 4.719, -8.837], [-1.492, 4.697, -8.793], [3.016, 6.717, -8.106], [-3.04, 6.777, -8.112], [0.005, 6.772, -8.111], [-6.051, 6.722, -8.092], [3.023, 4.844, -7.437], [-1.514, 10.982, -7.421], [-3.032, 4.847, -7.396], [0.003, 4.838, -7.393], [-1.514, 9.066, -7.178], [-4.576, 9.068, -7.152], [-3.025, 2.939, -7.115], [-0.005, 2.945, -7.028], [-1.517, 1.927, -6.793], [-6.083, 8.068, -6.795], [-3.045, 8.116, -6.795], [0.006, 8.102, -6.787], [-3.044, 11.306, -6.284], [-4.552, 5.195, -6.268], [1.519, 5.212, -6.272], [-1.521, 5.243, -6.26], [-0.003, 7.617, -5.034], [-1.523, 1.461, -5.027], [-3.038, 7.626, -5.04], [-6.071, 7.595, -5.03], [-3.038, 10.878, -4.484], [-4.557, 4.751, -4.484], [1.519, 4.751, -4.484], [-1.519, 4.751, -4.484], [0.0, 3.757, -4.196], [-4.557, 9.885, -4.196], [-3.038, 3.757, -4.196], [-1.519, 9.885, -4.196], [0.0, 1.848, -3.866], [-4.557, 7.976, -3.866], [1.519, 7.976, -3.866], [-1.519, 7.976, -3.866], [-3.038, 12.213, -3.178], [-4.557, 6.085, -3.178], [1.519, 6.085, -3.178], [-1.519, 6.085, -3.178], [0.0, 8.141, -2.462], [-1.519, 2.013, -2.462], [-3.038, 8.141, -2.462], [-6.076, 8.141, -2.462], [0.0, 6.251, -1.775], [3.038, 6.251, -1.775], [-3.038, 6.251, -1.775], [-6.076, 6.251, -1.775], [0.0, 4.341, -1.445], [3.038, 4.341, -1.445], [-3.038, 4.341, -1.445], [-1.519, 10.469, -1.445], [0.0, 9.476, -1.156], [-1.519, 3.348, -1.156], [-3.038, 9.476, -1.156], [1.519, 3.348, -1.156], [0.0, 0.476, -0.616], [-4.557, 6.604, -0.616], [1.519, 6.604, -0.616], [-1.519, 6.604, -0.616], [0.0, 9.008, 0.616], [-1.519, 2.88, 0.616], [-3.038, 9.008, 0.616], [1.519, 2.88, 0.616], [0.0, 0.008, 1.156], [-4.557, 6.136, 1.156], [1.519, 6.136, 1.156], [-1.519, 6.136, 1.156], [0.0, 5.143, 1.445], [3.038, 5.143, 1.445], [-3.038, 5.143, 1.445], [-6.076, 5.143, 1.445], [0.0, 3.233, 1.775], [-4.557, 9.361, 1.775], [-3.038, 3.233, 1.775], [-1.519, 9.361, 1.775], [0.0, 1.343, 2.462], [-4.557, 7.471, 2.462], [1.519, 7.471, 2.462], [-1.519, 7.471, 2.462], [0.0, 9.527, 3.178], [-1.519, 3.399, 3.178], [-3.038, 9.527, 3.178], [1.519, 3.399, 3.178], [0.0, 7.636, 3.866], [-1.519, 1.509, 3.866], [-3.038, 7.636, 3.866], [-6.076, 7.636, 3.866], [0.0, 5.727, 4.196], [3.038, 5.727, 4.196], [-3.038, 5.727, 4.196], [-6.076, 5.727, 4.196], [-4.557, 4.734, 4.484], [-1.519, 4.734, 4.484], [-3.038, 10.861, 4.484], [1.519, 4.734, 4.484], [0.004, 1.897, 5.027], [-4.554, 7.996, 5.034], [1.514, 8.019, 5.03], [-1.519, 7.987, 5.041], [-4.563, 4.29, 6.268], [-1.515, 4.306, 6.284], [-3.038, 10.372, 6.26], [1.519, 4.272, 6.273], [-4.562, 7.51, 6.787], [-1.512, 7.496, 6.795], [1.527, 7.545, 6.794], [-0.001, 1.43, 6.794], [3.045, 6.539, 7.027], [-6.09, 6.546, 7.113], [0.02, 6.544, 7.148], [-3.043, 6.546, 7.179], [3.034, 4.647, 7.393], [-1.526, 10.765, 7.396], [-3.044, 4.63, 7.42], [0.014, 4.64, 7.436], [-3.062, 2.762, 8.091], [-4.562, 8.841, 8.11], [-1.519, 8.836, 8.111], [0.022, 2.768, 8.107], [-3.065, 10.917, 8.793], [-4.582, 4.764, 8.838], [1.567, 4.77, 8.889], [-1.523, 4.808, 8.889], [-3.044, 9.025, 9.391], [-0.019, 8.984, 9.507], [1.554, 2.857, 9.521], [-1.516, 2.945, 9.492], [3.022, 7.195, 9.606], [-6.139, 7.072, 9.858], [0.022, 7.087, 9.919], [-3.058, 7.128, 10.011], [1.616, 6.138, 10.18], [4.438, 6.126, 10.105], [-4.626, 6.018, 10.19], [-1.5, 6.073, 10.294], [-1.602, 9.36, 10.664], [-3.058, 3.126, 10.673], [0.05, 3.185, 10.699], [-4.484, 9.175, 10.763], [-3.708, 7.938, 11.989], [-2.045, 10.264, 12.238], [3.191, 5.478, 12.248], [-3.209, 3.707, 12.41], [0.197, 3.848, 12.4], [-4.666, 5.736, 12.649], [-1.55, 5.596, 12.716], [0.865, 6.515, 12.772], [-6.914, 6.818, 12.768], [-2.834, 8.862, 14.196], [0.554, 2.504, 14.464], [2.608, 4.118, 14.409], [1.053, 8.334, 14.482], [3.133, 6.946, 14.511], [-0.63, 10.264, 14.593], [-1.543, 3.951, 14.712], [-4.87, 7.278, 14.676], [-1.146, 7.048, 14.711], [0.667, 4.027, 16.589], [-2.62, 10.316, 16.43], [-3.4, 3.649, 16.684], [0.744, 6.936, 16.717], [0.461, 1.016, 16.632], [-3.082, 7.503, 16.598], [2.854, 5.522, 16.614], [-4.958, 5.683, 16.658], [-1.528, 5.483, 16.741], [3.058, 7.08, 18.669], [-5.01, 7.297, 18.651], [-1.241, 7.058, 18.748], [-1.614, 3.988, 18.808], [2.471, 4.21, 18.791], [-0.825, 10.362, 18.707], [0.485, 2.58, 18.73], [-2.969, 9.002, 18.62], [0.899, 8.414, 18.836], [0.511, 4.146, 20.825], [-2.807, 10.48, 20.739], [-3.541, 3.781, 20.861], [0.552, 7.097, 21.022], [0.307, 1.133, 20.869], [-3.22, 7.642, 20.772], [2.675, 5.763, 20.847], [-5.095, 5.802, 20.725], [-1.671, 5.603, 20.795]]}, "structure_relaxed_in_r2scan": {"lattice_angstrom": [[4.557, 6.128, 0.0], [-7.596, 6.128, 0.0], [2.631, 1.727, 37.38]], "species": ["Ga", "Ga", "Ga", "Ga", "Ga", "Pt", "Ga", "Pt", "Pt", "Ga", "Ga", "Pt", "Pt", "Ga", "Ga", "Pt", "Ga", "Ga", "O", "O", "O", "O", "Ga", "Ga", "Ga", "Ga", "O", "O", "O", "O", "Ga", "Ga", "Ga", "Ga", "O", "O", "O", "O", "O", "O", "O", "O", "Ga", "Ga", "Ga", "Ga", "O", "O", "O", "O", "Ga", "Ga", "Ga", "Ga", "O", "O", "O", "O", "O", "O", "O", "O", "Ga", "Ga", "Ga", "Ga", "O", "O", "O", "O", "Ga", "Ga", "Ga", "Ga", "O", "O", "O", "O", "O", "O", "O", "O", "Ga", "Ga", "Ga", "Ga", "O", "O", "O", "O", "Ga", "Ga", "Ga", "Ga", "O", "O", "O", "O", "O", "O", "O", "O", "Ga", "Ga", "Ga", "Ga", "O", "O", "O", "O", "Ga", "Ga", "Ga", "Ga", "O", "O", "O", "O", "O", "O", "O", "O", "Ga", "Ga", "Ga", "Ga", "O", "O", "O", "O", "Ga", "Ga", "Ga", "Ga", "O", "O", "O", "O", "O", "O", "O", "O", "Ga", "Ga", "Ga", "Ga", "O", "O", "O", "O", "Ga", "Ga", "Ga", "Ga", "O", "O", "O", "O", "O", "O", "O", "O", "Ga", "Ga", "Ga", "Ga", "O", "O", "O", "O", "Ga", "Ga", "Ga", "Ga", "O", "O", "O", "O", "Ga", "Ga", "Pt", "Ga", "Ga", "Pt", "Pt", "Ga", "Ga", "Pt", "Pt", "Ga", "Pt", "Ga", "Ga", "Ga", "Ga", "Ga", "Ga", "Ga", "Ga", "Ga", "Ga", "Ga", "Pt", "Pt", "Pt", "Ga", "Ga", "Ga", "Ga", "Ga", "Ga", "Pt", "Pt", "Pt", "Ga", "Ga", "Ga", "Ga", "Ga", "Ga", "Pt", "Pt", "Pt"], "cartesian_positions_angstrom": [[-3.433, 8.504, -14.681], [0.292, 8.309, -14.694], [-3.013, 11.724, -14.688], [-3.9, 5.412, -14.584], [-0.131, 2.574, -14.47], [-5.649, 7.32, -14.448], [0.453, 5.363, -14.419], [2.468, 6.994, -14.436], [-1.689, 6.727, -14.172], [-2.229, 2.715, -12.754], [-5.401, 9.142, -12.752], [-2.974, 10.013, -12.734], [-4.481, 3.78, -12.681], [2.87, 5.643, -12.385], [-5.908, 5.808, -12.422], [-0.128, 3.994, -12.276], [-2.554, 5.391, -12.239], [-0.78, 7.663, -12.019], [-0.05, 6.462, -10.731], [2.996, 6.291, -10.674], [-6.058, 6.354, -10.667], [-2.969, 6.242, -10.632], [-3.061, 9.55, -10.304], [0.064, 9.593, -10.213], [-1.385, 3.376, -10.123], [1.41, 3.359, -10.184], [-1.51, 8.495, -10.009], [-4.581, 8.535, -9.915], [-2.969, 2.432, -9.849], [0.014, 2.291, -9.582], [-0.002, 0.419, -9.499], [1.493, 6.644, -9.511], [-4.543, 6.634, -9.508], [-1.511, 6.603, -9.397], [-3.035, 10.81, -8.868], [1.474, 4.719, -8.856], [-4.54, 4.713, -8.829], [-1.487, 4.707, -8.778], [3.012, 6.726, -8.091], [-3.038, 6.78, -8.097], [0.005, 6.784, -8.094], [-6.045, 6.728, -8.081], [3.023, 4.854, -7.444], [-1.513, 10.989, -7.43], [-3.03, 4.858, -7.409], [0.006, 4.853, -7.399], [-1.515, 9.076, -7.149], [-4.575, 9.08, -7.119], [-3.024, 2.954, -7.084], [-0.003, 2.96, -6.999], [-1.514, 1.941, -6.797], [-6.084, 8.076, -6.798], [-3.045, 8.121, -6.795], [0.007, 8.114, -6.786], [-3.042, 11.31, -6.274], [-4.55, 5.194, -6.26], [1.519, 5.215, -6.259], [-1.52, 5.243, -6.248], [-0.003, 7.631, -5.023], [-1.522, 1.479, -5.018], [-3.038, 7.638, -5.03], [-6.071, 7.61, -5.02], [-3.038, 10.878, -4.484], [-4.557, 4.751, -4.484], [1.519, 4.751, -4.484], [-1.519, 4.751, -4.484], [0.0, 3.757, -4.196], [-4.557, 9.885, -4.196], [-3.038, 3.757, -4.196], [-1.519, 9.885, -4.196], [0.0, 1.848, -3.866], [-4.557, 7.976, -3.866], [1.519, 7.976, -3.866], [-1.519, 7.976, -3.866], [-3.038, 12.213, -3.178], [-4.557, 6.085, -3.178], [1.519, 6.085, -3.178], [-1.519, 6.085, -3.178], [0.0, 8.141, -2.462], [-1.519, 2.013, -2.462], [-3.038, 8.141, -2.462], [-6.076, 8.141, -2.462], [0.0, 6.251, -1.775], [3.038, 6.251, -1.775], [-3.038, 6.251, -1.775], [-6.076, 6.251, -1.775], [0.0, 4.341, -1.445], [3.038, 4.341, -1.445], [-3.038, 4.341, -1.445], [-1.519, 10.469, -1.445], [0.0, 9.476, -1.156], [-1.519, 3.348, -1.156], [-3.038, 9.476, -1.156], [1.519, 3.348, -1.156], [0.0, 0.476, -0.616], [-4.557, 6.604, -0.616], [1.519, 6.604, -0.616], [-1.519, 6.604, -0.616], [0.0, 9.008, 0.616], [-1.519, 2.88, 0.616], [-3.038, 9.008, 0.616], [1.519, 2.88, 0.616], [0.0, 0.008, 1.156], [-4.557, 6.136, 1.156], [1.519, 6.136, 1.156], [-1.519, 6.136, 1.156], [0.0, 5.143, 1.445], [3.038, 5.143, 1.445], [-3.038, 5.143, 1.445], [-6.076, 5.143, 1.445], [0.0, 3.233, 1.775], [-4.557, 9.361, 1.775], [-3.038, 3.233, 1.775], [-1.519, 9.361, 1.775], [0.0, 1.343, 2.462], [-4.557, 7.471, 2.462], [1.519, 7.471, 2.462], [-1.519, 7.471, 2.462], [0.0, 9.527, 3.178], [-1.519, 3.399, 3.178], [-3.038, 9.527, 3.178], [1.519, 3.399, 3.178], [0.0, 7.636, 3.866], [-1.519, 1.509, 3.866], [-3.038, 7.636, 3.866], [-6.076, 7.636, 3.866], [0.0, 5.727, 4.196], [3.038, 5.727, 4.196], [-3.038, 5.727, 4.196], [-6.076, 5.727, 4.196], [-4.557, 4.734, 4.484], [-1.519, 4.734, 4.484], [-3.038, 10.861, 4.484], [1.519, 4.734, 4.484], [0.003, 1.877, 5.018], [-4.555, 7.982, 5.022], [1.513, 8.003, 5.02], [-1.52, 7.975, 5.029], [-4.568, 4.291, 6.26], [-1.519, 4.302, 6.274], [-3.04, 10.37, 6.249], [1.516, 4.27, 6.259], [-4.568, 7.5, 6.785], [-1.515, 7.492, 6.795], [1.524, 7.537, 6.798], [-0.008, 1.417, 6.797], [3.038, 6.526, 7.0], [-6.094, 6.532, 7.084], [0.014, 6.535, 7.12], [-3.045, 6.538, 7.148], [3.029, 4.633, 7.399], [-1.531, 10.756, 7.41], [-3.048, 4.625, 7.43], [0.011, 4.632, 7.443], [-3.074, 2.759, 8.081], [-4.567, 8.83, 8.092], [-1.524, 8.833, 8.097], [0.02, 2.76, 8.092], [-3.076, 10.908, 8.779], [-4.581, 4.774, 8.829], [1.556, 4.768, 8.854], [-1.528, 4.804, 8.866], [-3.053, 9.01, 9.396], [-0.021, 8.981, 9.507], [1.537, 2.843, 9.51], [-1.525, 2.939, 9.498], [3.016, 7.196, 9.582], [-6.155, 7.054, 9.848], [0.016, 7.08, 9.916], [-3.056, 7.119, 10.005], [1.62, 6.126, 10.183], [4.414, 6.111, 10.125], [-4.629, 6.024, 10.212], [-1.506, 6.066, 10.3], [-1.596, 9.373, 10.632], [-3.064, 3.135, 10.666], [0.033, 3.198, 10.673], [-4.517, 9.155, 10.727], [-3.795, 7.963, 12.023], [-2.014, 10.234, 12.231], [3.146, 5.503, 12.281], [-3.229, 3.69, 12.417], [0.149, 3.852, 12.382], [-4.653, 5.72, 12.681], [-1.601, 5.61, 12.732], [0.822, 6.484, 12.753], [-6.908, 6.781, 12.765], [-2.897, 8.92, 14.171], [0.534, 2.511, 14.442], [2.548, 4.14, 14.424], [1.057, 8.312, 14.446], [3.136, 6.93, 14.472], [-0.688, 10.225, 14.59], [-1.58, 3.91, 14.691], [-4.88, 7.329, 14.687], [-1.164, 7.132, 14.675], [0.622, 4.072, 16.599], [-2.611, 10.356, 16.465], [-3.404, 3.647, 16.655], [0.701, 6.906, 16.671], [0.48, 0.983, 16.617], [-3.097, 7.551, 16.589], [2.83, 5.549, 16.583], [-4.918, 5.692, 16.622], [-1.582, 5.516, 16.648], [3.127, 7.057, 18.658], [-4.954, 7.266, 18.669], [-1.207, 7.069, 18.706], [-1.577, 3.977, 18.712], [2.491, 4.179, 18.726], [-0.766, 10.301, 18.674], [0.53, 2.554, 18.692], [-2.956, 9.005, 18.623], [0.983, 8.366, 18.756], [0.588, 4.126, 20.767], [-2.673, 10.46, 20.71], [-3.428, 3.692, 20.791], [0.644, 7.014, 20.915], [0.443, 1.037, 20.787], [-3.122, 7.592, 20.724], [2.791, 5.686, 20.801], [-4.946, 5.724, 20.732], [-1.606, 5.552, 20.758]]}}, {"contact_face": "(100)", "contact_strains_percent": [3.3, 2.4], "area_angstrom2": 74.5, "formula": "Ga100O99Pt16", "electron_barrier_eV": 0.11, "hole_barrier_eV": 4.07, "interface_energy_J_per_m2": 1.21, "rough_electron_barriers_at_the_semiconductors_upper_and_lower_faces_from_the_field_in_its_middle_eV": [0.19, 0.04], "k_mesh": [4, 2, 1], "largest_force_eV_per_angstrom": 0.117, "relaxation_settled": true, "thickest_mixed_layer_angstrom": 0.0, "contact_atoms": 52, "contact_atoms_over_3.6_angstrom_from_the_semiconductors": 33, "structure_from_the_learned_potential": {"lattice_angstrom": [[-6.077, 0.0, 0.0], [0.0, -12.256, 0.0], [-2.649, 2.184, 35.769]], "species": ["Ga", "Ga", "Ga", "Ga", "Ga", "Ga", "Ga", "Ga", "Pt", "Pt", "Pt", "Pt", "Ga", "Ga", "Ga", "Ga", "Ga", "Ga", "O", "O", "O", "O", "Ga", "Ga", "Ga", "Ga", "O", "O", "O", "O", "Ga", "Ga", "Ga", "Ga", "O", "O", "O", "O", "O", "O", "O", "O", "Ga", "Ga", "Ga", "Ga", "O", "O", "O", "O", "Ga", "Ga", "Ga", "Ga", "O", "O", "O", "O", "O", "O", "O", "O", "Ga", "Ga", "Ga", "Ga", "O", "O", "O", "O", "Ga", "Ga", "Ga", "Ga", "O", "O", "O", "O", "O", "O", "O", "O", "Ga", "Ga", "Ga", "Ga", "O", "O", "O", "O", "Ga", "Ga", "Ga", "Ga", "O", "O", "O", "O", "O", "O", "O", "O", "Ga", "Ga", "Ga", "Ga", "O", "O", "O", "O", "Ga", "Ga", "Ga", "Ga", "O", "O", "O", "O", "O", "O", "O", "O", "Ga", "Ga", "Ga", "Ga", "O", "O", "O", "O", "Ga", "Ga", "Ga", "Ga", "O", "O", "O", "O", "O", "O", "O", "O", "Ga", "Ga", "Ga", "Ga", "O", "O", "O", "O", "Ga", "Ga", "Ga", "Ga", "O", "O", "O", "O", "O", "O", "O", "O", "Ga", "Ga", "Ga", "Ga", "Ga", "O", "O", "O", "O", "Ga", "Ga", "Ga", "O", "O", "O", "O", "O", "O", "O", "Ga", "Ga", "Ga", "Ga", "Ga", "Ga", "Pt", "Pt", "Pt", "Ga", "Ga", "Ga", "Ga", "Ga", "Ga", "Ga", "Ga", "Pt", "Pt", "Pt", "Pt", "Pt", "Ga", "Ga", "Ga", "Ga", "Ga", "Ga", "Ga", "Ga", "Pt", "Pt", "Pt", "Pt"], "cartesian_positions_angstrom": [[-5.215, -10.042, -14.84], [-2.392, -3.928, -14.864], [-5.35, -7.196, -14.884], [-2.251, -1.079, -14.88], [-4.935, -1.495, -14.76], [-2.686, -7.583, -14.756], [-2.297, -10.345, -14.559], [-5.331, -4.228, -14.604], [-0.418, -11.989, -13.814], [-1.102, -5.854, -13.805], [-3.347, -2.547, -12.915], [-4.245, -8.675, -12.912], [-5.203, -1.234, -12.071], [-2.394, -7.361, -12.066], [-5.915, -7.075, -12.092], [-1.688, -0.937, -12.099], [-5.402, -10.668, -12.044], [-2.198, -4.538, -12.044], [-4.7, -12.029, -10.795], [-2.897, -5.902, -10.793], [-1.616, -12.099, -10.614], [-5.982, -5.968, -10.614], [-4.414, -8.796, -10.311], [-3.18, -2.668, -10.313], [-0.03, -2.705, -10.235], [-1.485, -8.832, -10.235], [-6.023, -9.931, -10.145], [-1.572, -3.8, -10.144], [-4.603, -3.755, -9.819], [-2.989, -9.883, -9.821], [-3.099, -11.755, -9.48], [-4.499, -5.627, -9.479], [-0.086, -11.815, -9.412], [-1.436, -5.686, -9.412], [-4.482, -7.549, -8.904], [-3.116, -1.421, -8.904], [-0.048, -1.448, -8.803], [-1.474, -7.576, -8.803], [-4.596, -11.628, -8.146], [-3.001, -5.5, -8.145], [-1.54, -11.63, -8.081], [-6.056, -5.501, -8.081], [-3.022, -7.437, -7.43], [-4.575, -1.308, -7.43], [-1.532, -1.287, -7.409], [-6.066, -7.415, -7.408], [-1.526, -3.21, -7.21], [-6.071, -9.338, -7.211], [-3.041, -9.326, -7.104], [-4.556, -3.197, -7.103], [-4.56, -10.304, -6.8], [-3.038, -4.176, -6.799], [-1.516, -10.286, -6.778], [-0.004, -4.158, -6.778], [-4.545, -7.064, -6.289], [-3.051, -0.935, -6.289], [-1.515, -7.06, -6.27], [-0.005, -0.932, -6.27], [-4.562, -10.777, -5.044], [-3.035, -4.65, -5.043], [-1.515, -10.775, -5.031], [-0.005, -4.647, -5.031], [-4.557, -7.505, -4.484], [-3.038, -1.377, -4.484], [-1.519, -7.505, -4.484], [0.0, -1.377, -4.484], [-4.557, -2.371, -4.196], [-3.038, -8.498, -4.196], [-1.519, -2.371, -4.196], [0.0, -8.498, -4.196], [-4.557, -4.28, -3.866], [-3.038, -10.408, -3.866], [-1.519, -4.28, -3.866], [0.0, -10.408, -3.866], [-4.557, -6.171, -3.178], [-3.038, -0.043, -3.178], [-1.519, -6.171, -3.178], [0.0, -0.043, -3.178], [-4.557, -10.242, -2.462], [-3.038, -4.115, -2.462], [-1.519, -10.242, -2.462], [0.0, -4.115, -2.462], [-4.557, -12.133, -1.775], [-3.038, -6.005, -1.775], [-1.519, -12.133, -1.775], [0.0, -6.005, -1.775], [-4.557, -1.787, -1.445], [-3.038, -7.915, -1.445], [-1.519, -1.787, -1.445], [0.0, -7.915, -1.445], [-4.557, -8.908, -1.156], [-3.038, -2.78, -1.156], [-1.519, -8.908, -1.156], [0.0, -2.78, -1.156], [-4.557, -5.652, -0.616], [-3.038, -11.78, -0.616], [-1.519, -5.652, -0.616], [0.0, -11.78, -0.616], [-4.557, -9.376, 0.616], [-3.038, -3.248, 0.616], [-1.519, -9.376, 0.616], [0.0, -3.248, 0.616], [-4.557, -6.119, 1.156], [-3.038, -12.247, 1.156], [-1.519, -6.119, 1.156], [0.0, -12.247, 1.156], [-4.557, -0.985, 1.445], [-3.038, -7.113, 1.445], [-1.519, -0.985, 1.445], [0.0, -7.113, 1.445], [-4.557, -2.894, 1.775], [-3.038, -9.022, 1.775], [-1.519, -2.894, 1.775], [0.0, -9.022, 1.775], [-4.557, -4.785, 2.462], [-3.038, -10.913, 2.462], [-1.519, -4.785, 2.462], [0.0, -10.913, 2.462], [-4.557, -8.857, 3.178], [-3.038, -2.729, 3.178], [-1.519, -8.857, 3.178], [0.0, -2.729, 3.178], [-4.557, -10.747, 3.866], [-3.038, -4.619, 3.866], [-1.519, -10.747, 3.866], [0.0, -4.619, 3.866], [-4.557, -0.401, 4.196], [-3.038, -6.529, 4.196], [-1.519, -0.401, 4.196], [0.0, -6.529, 4.196], [-4.557, -7.522, 4.484], [-3.038, -1.394, 4.484], [-1.519, -7.522, 4.484], [0.0, -1.394, 4.484], [-4.556, -4.251, 5.039], [-3.037, -10.399, 5.061], [-1.519, -4.255, 5.043], [-0.001, -10.375, 5.029], [-4.554, -7.98, 6.272], [-3.04, -1.834, 6.285], [-1.52, -7.974, 6.274], [0.0, -1.863, 6.259], [0.0, -10.835, 6.78], [-4.556, -4.71, 6.798], [-1.514, -4.721, 6.8], [-3.038, -10.861, 6.828], [-3.039, -5.689, 7.161], [-6.069, -5.704, 7.164], [-4.57, -11.824, 7.173], [-1.506, -11.824, 7.195], [-1.522, -1.5, 7.403], [-3.04, -7.604, 7.405], [-6.069, -7.627, 7.407], [-4.558, -1.491, 7.413], [-0.004, -9.52, 8.11], [-4.554, -3.391, 8.131], [-1.533, -3.396, 8.13], [-3.037, -9.514, 8.152], [-0.014, -1.349, 8.758], [-1.542, -7.422, 8.823], [-4.504, -7.454, 8.841], [-3.057, -1.282, 8.902], [-1.505, -9.305, 9.461], [-0.004, -3.229, 9.52], [-3.04, -3.189, 9.528], [-4.491, -9.334, 9.574], [-0.059, 0.026, 9.93], [-0.005, -5.118, 9.955], [-3.045, -5.092, 10.02], [-1.577, -11.216, 10.054], [-4.595, -11.236, 10.004], [-4.559, -6.105, 10.109], [-1.531, -6.098, 10.122], [-3.1, -0.098, 10.379], [-6.055, -8.88, 10.573], [-1.517, -2.832, 10.655], [-4.562, -2.879, 10.664], [-2.948, -9.144, 10.821], [-6.062, -0.67, 11.67], [-4.59, -6.822, 11.842], [-1.509, -6.768, 11.868], [-2.25, -10.282, 12.16], [-0.015, -7.983, 12.203], [-1.435, -1.95, 12.275], [-4.695, -2.161, 12.352], [-5.246, -11.428, 12.622], [-3.055, -6.815, 12.897], [-3.124, -0.297, 12.967], [-0.459, -9.764, 13.787], [-0.172, -3.086, 14.045], [-2.064, -11.269, 15.167], [-5.019, -4.837, 15.148], [-1.976, -1.76, 15.165], [-1.658, -4.687, 15.21], [-5.095, -8.27, 15.226], [-4.629, -1.621, 15.22], [-4.975, -11.071, 15.381], [-1.718, -8.396, 15.368], [-3.304, -6.536, 15.238], [-3.463, -9.567, 16.779], [-0.386, -6.55, 16.666], [-3.382, -3.448, 16.7], [-0.354, -0.446, 16.652], [-4.929, -5.003, 18.07], [-1.795, -1.969, 18.16], [-4.971, -11.155, 18.172], [-1.961, -8.01, 18.175], [-5.044, -8.105, 18.225], [-1.898, -5.015, 18.121], [-4.886, -1.909, 18.121], [-1.872, -11.147, 18.046], [-0.507, -9.634, 19.647], [-3.551, -6.519, 19.604], [-0.279, -3.489, 19.609], [-3.294, -0.4, 19.55]]}, "structure_relaxed_in_r2scan": {"lattice_angstrom": [[-6.077, 0.0, 0.0], [0.0, -12.256, 0.0], [-2.606, 1.929, 35.684]], "species": ["Ga", "Ga", "Ga", "Ga", "Ga", "Ga", "Ga", "Ga", "Pt", "Pt", "Pt", "Pt", "Ga", "Ga", "Ga", "Ga", "Ga", "Ga", "O", "O", "O", "O", "Ga", "Ga", "Ga", "Ga", "O", "O", "O", "O", "Ga", "Ga", "Ga", "Ga", "O", "O", "O", "O", "O", "O", "O", "O", "Ga", "Ga", "Ga", "Ga", "O", "O", "O", "O", "Ga", "Ga", "Ga", "Ga", "O", "O", "O", "O", "O", "O", "O", "O", "Ga", "Ga", "Ga", "Ga", "O", "O", "O", "O", "Ga", "Ga", "Ga", "Ga", "O", "O", "O", "O", "O", "O", "O", "O", "Ga", "Ga", "Ga", "Ga", "O", "O", "O", "O", "Ga", "Ga", "Ga", "Ga", "O", "O", "O", "O", "O", "O", "O", "O", "Ga", "Ga", "Ga", "Ga", "O", "O", "O", "O", "Ga", "Ga", "Ga", "Ga", "O", "O", "O", "O", "O", "O", "O", "O", "Ga", "Ga", "Ga", "Ga", "O", "O", "O", "O", "Ga", "Ga", "Ga", "Ga", "O", "O", "O", "O", "O", "O", "O", "O", "Ga", "Ga", "Ga", "Ga", "O", "O", "O", "O", "Ga", "Ga", "Ga", "Ga", "O", "O", "O", "O", "O", "O", "O", "O", "Ga", "Ga", "Ga", "Ga", "Ga", "O", "O", "O", "O", "Ga", "Ga", "Ga", "O", "O", "O", "O", "O", "O", "O", "Ga", "Ga", "Ga", "Ga", "Ga", "Ga", "Pt", "Pt", "Pt", "Ga", "Ga", "Ga", "Ga", "Ga", "Ga", "Ga", "Ga", "Pt", "Pt", "Pt", "Pt", "Pt", "Ga", "Ga", "Ga", "Ga", "Ga", "Ga", "Ga", "Ga", "Pt", "Pt", "Pt", "Pt"], "cartesian_positions_angstrom": [[-5.333, -10.043, -14.795], [-2.411, -3.982, -14.851], [-5.292, -7.226, -14.831], [-2.398, -1.016, -14.811], [-4.992, -1.296, -14.745], [-2.657, -7.406, -14.727], [-2.379, -10.192, -14.465], [-5.269, -4.083, -14.494], [-0.57, -11.934, -13.741], [-0.974, -5.76, -13.761], [-3.474, -2.584, -12.905], [-4.149, -8.702, -12.916], [-5.374, -1.274, -12.084], [-2.248, -7.418, -12.094], [-5.743, -7.003, -12.121], [-1.952, -0.818, -12.124], [-5.301, -10.696, -12.11], [-2.309, -4.57, -12.098], [-4.715, -12.044, -10.784], [-2.871, -5.916, -10.787], [-1.655, -12.127, -10.569], [-5.938, -5.98, -10.586], [-4.413, -8.809, -10.339], [-3.158, -2.679, -10.315], [-0.009, -2.718, -10.244], [-1.487, -8.841, -10.248], [-6.036, -9.931, -10.126], [-1.546, -3.796, -10.116], [-4.58, -3.751, -9.771], [-2.993, -9.876, -9.776], [-3.125, -11.748, -9.457], [-4.461, -5.629, -9.474], [-0.099, -11.805, -9.43], [-1.408, -5.676, -9.434], [-4.469, -7.562, -8.877], [-3.119, -1.433, -8.862], [-0.044, -1.446, -8.784], [-1.464, -7.573, -8.79], [-4.602, -11.623, -8.125], [-2.986, -5.499, -8.129], [-1.537, -11.626, -8.063], [-6.05, -5.5, -8.067], [-3.009, -7.432, -7.442], [-4.582, -1.306, -7.435], [-1.538, -1.28, -7.422], [-6.053, -7.407, -7.425], [-1.527, -3.2, -7.162], [-6.065, -9.326, -7.166], [-3.033, -9.317, -7.06], [-4.558, -3.191, -7.056], [-4.553, -10.297, -6.798], [-3.039, -4.175, -6.8], [-1.51, -10.284, -6.778], [-0.005, -4.16, -6.78], [-4.537, -7.063, -6.276], [-3.054, -0.932, -6.273], [-1.505, -7.059, -6.259], [-0.011, -0.929, -6.257], [-4.56, -10.765, -5.029], [-3.034, -4.639, -5.03], [-1.513, -10.763, -5.018], [-0.005, -4.637, -5.018], [-4.557, -7.505, -4.484], [-3.038, -1.377, -4.484], [-1.519, -7.505, -4.484], [0.0, -1.377, -4.484], [-4.557, -2.371, -4.196], [-3.038, -8.498, -4.196], [-1.519, -2.371, -4.196], [0.0, -8.498, -4.196], [-4.557, -4.28, -3.866], [-3.038, -10.408, -3.866], [-1.519, -4.28, -3.866], [0.0, -10.408, -3.866], [-4.557, -6.171, -3.178], [-3.038, -0.043, -3.178], [-1.519, -6.171, -3.178], [0.0, -0.043, -3.178], [-4.557, -10.242, -2.462], [-3.038, -4.115, -2.462], [-1.519, -10.242, -2.462], [0.0, -4.115, -2.462], [-4.557, -12.133, -1.775], [-3.038, -6.005, -1.775], [-1.519, -12.133, -1.775], [0.0, -6.005, -1.775], [-4.557, -1.787, -1.445], [-3.038, -7.915, -1.445], [-1.519, -1.787, -1.445], [0.0, -7.915, -1.445], [-4.557, -8.908, -1.156], [-3.038, -2.78, -1.156], [-1.519, -8.908, -1.156], [0.0, -2.78, -1.156], [-4.557, -5.652, -0.616], [-3.038, -11.78, -0.616], [-1.519, -5.652, -0.616], [0.0, -11.78, -0.616], [-4.557, -9.376, 0.616], [-3.038, -3.248, 0.616], [-1.519, -9.376, 0.616], [0.0, -3.248, 0.616], [-4.557, -6.119, 1.156], [-3.038, -12.247, 1.156], [-1.519, -6.119, 1.156], [0.0, -12.247, 1.156], [-4.557, -0.985, 1.445], [-3.038, -7.113, 1.445], [-1.519, -0.985, 1.445], [0.0, -7.113, 1.445], [-4.557, -2.894, 1.775], [-3.038, -9.022, 1.775], [-1.519, -2.894, 1.775], [0.0, -9.022, 1.775], [-4.557, -4.785, 2.462], [-3.038, -10.913, 2.462], [-1.519, -4.785, 2.462], [0.0, -10.913, 2.462], [-4.557, -8.857, 3.178], [-3.038, -2.729, 3.178], [-1.519, -8.857, 3.178], [0.0, -2.729, 3.178], [-4.557, -10.747, 3.866], [-3.038, -4.619, 3.866], [-1.519, -10.747, 3.866], [0.0, -4.619, 3.866], [-4.557, -0.401, 4.196], [-3.038, -6.529, 4.196], [-1.519, -0.401, 4.196], [0.0, -6.529, 4.196], [-4.557, -7.522, 4.484], [-3.038, -1.394, 4.484], [-1.519, -7.522, 4.484], [0.0, -1.394, 4.484], [-4.556, -4.264, 5.026], [-3.037, -10.403, 5.04], [-1.518, -4.266, 5.028], [0.0, -10.386, 5.015], [-4.549, -7.981, 6.258], [-3.036, -1.846, 6.269], [-1.514, -7.977, 6.257], [0.002, -1.864, 6.251], [0.001, -10.839, 6.783], [-4.552, -4.712, 6.802], [-1.51, -4.719, 6.804], [-3.038, -10.855, 6.826], [-3.033, -5.698, 7.117], [-6.066, -5.714, 7.115], [-4.565, -11.836, 7.112], [-1.509, -11.836, 7.122], [-1.522, -1.5, 7.42], [-3.031, -7.615, 7.409], [-6.064, -7.636, 7.414], [-4.55, -1.498, 7.422], [-0.001, -9.515, 8.089], [-4.548, -3.391, 8.12], [-1.523, -3.395, 8.123], [-3.027, -9.507, 8.128], [0.0, -1.342, 8.756], [-1.533, -7.427, 8.803], [-4.498, -7.448, 8.816], [-3.042, -1.286, 8.876], [-1.488, -9.322, 9.48], [0.004, -3.225, 9.527], [-3.031, -3.178, 9.541], [-4.479, -9.331, 9.579], [-0.018, 0.045, 9.943], [0.004, -5.12, 9.898], [-3.038, -5.088, 9.972], [-1.546, -11.23, 9.937], [-4.556, -11.233, 9.913], [-4.551, -6.101, 10.1], [-1.522, -6.094, 10.105], [-3.063, -0.051, 10.373], [-6.04, -8.881, 10.568], [-1.502, -2.842, 10.665], [-4.559, -2.88, 10.666], [-2.94, -9.157, 10.799], [-6.053, -0.623, 11.684], [-4.572, -6.83, 11.809], [-1.504, -6.765, 11.831], [-2.344, -10.212, 12.285], [-0.012, -7.985, 12.217], [-1.434, -1.917, 12.278], [-4.69, -2.128, 12.352], [-5.293, -11.406, 12.753], [-3.045, -6.766, 12.888], [-3.121, -0.26, 12.945], [-0.499, -9.677, 13.872], [-0.157, -2.981, 14.084], [-2.049, -11.28, 15.184], [-5.138, -4.848, 15.194], [-2.053, -1.734, 15.106], [-1.646, -4.576, 15.207], [-5.049, -8.224, 15.329], [-4.568, -1.499, 15.122], [-5.074, -11.073, 15.41], [-1.854, -8.399, 15.453], [-3.268, -6.371, 15.177], [-3.482, -9.772, 16.833], [-0.498, -6.523, 16.623], [-3.485, -3.442, 16.625], [-0.37, -0.599, 16.577], [-4.909, -5.172, 18.025], [-1.861, -2.031, 18.151], [-4.972, -11.397, 18.15], [-1.943, -8.135, 18.15], [-5.081, -8.127, 18.18], [-2.077, -5.103, 18.063], [-4.957, -2.013, 18.122], [-1.865, -11.363, 18.061], [-0.426, -9.764, 19.504], [-3.525, -6.67, 19.574], [-0.372, -3.674, 19.457], [-3.336, -0.542, 19.614]]}}, {"contact_face": "(110)", "contact_strains_percent": [5.4, -5.4], "area_angstrom2": 74.5, "formula": "Ga106O96Pt23", "electron_barrier_eV": 1.44, "hole_barrier_eV": 2.75, "interface_energy_J_per_m2": 1.33, "k_mesh": [4, 4, 1], "largest_force_eV_per_angstrom": 0.091, "relaxation_settled": true, "thickest_mixed_layer_angstrom": 0.0, "contact_atoms": 65, "contact_atoms_over_3.6_angstrom_from_the_semiconductors": 45, "structure_from_the_learned_potential": {"lattice_angstrom": [[4.557, 6.128, 0.0], [-7.596, 6.128, 0.0], [-1.399, 4.849, 37.731]], "species": ["Ga", "Ga", "Ga", "Ga", "Pt", "Ga", "Pt", "Ga", "Pt", "Pt", "Ga", "Pt", "Pt", "Ga", "Pt", "Ga", "Ga", "Ga", "Ga", "O", "O", "O", "O", "Ga", "Ga", "Ga", "Ga", "O", "O", "O", "O", "Ga", "Ga", "Ga", "Ga", "O", "O", "O", "O", "O", "O", "O", "O", "Ga", "Ga", "Ga", "Ga", "O", "O", "O", "O", "Ga", "Ga", "Ga", "Ga", "O", "O", "O", "O", "O", "O", "O", "O", "Ga", "Ga", "Ga", "Ga", "O", "O", "O", "O", "Ga", "Ga", "Ga", "Ga", "O", "O", "O", "O", "O", "O", "O", "O", "Ga", "Ga", "Ga", "Ga", "O", "O", "O", "O", "Ga", "Ga", "Ga", "Ga", "O", "O", "O", "O", "O", "O", "O", "O", "Ga", "Ga", "Ga", "Ga", "O", "O", "O", "O", "Ga", "Ga", "Ga", "Ga", "O", "O", "O", "O", "O", "O", "O", "O", "Ga", "Ga", "Ga", "Ga", "O", "O", "O", "O", "Ga", "Ga", "Ga", "Ga", "O", "O", "O", "O", "O", "O", "O", "O", "Ga", "Ga", "Ga", "Ga", "O", "O", "O", "O", "Ga", "Ga", "Ga", "Ga", "O", "O", "O", "O", "O", "O", "O", "O", "Ga", "Ga", "Ga", "Ga", "O", "O", "O", "O", "Ga", "Ga", "Ga", "Ga", "O", "O", "O", "O", "Ga", "Ga", "Ga", "Ga", "Pt", "Ga", "Pt", "Pt", "Ga", "Pt", "Pt", "Ga", "Pt", "Ga", "Pt", "Ga", "Ga", "Ga", "Ga", "Ga", "Ga", "Ga", "Ga", "Ga", "Ga", "Pt", "Pt", "Pt", "Ga", "Ga", "Ga", "Ga", "Ga", "Ga", "Pt", "Pt", "Pt", "Ga", "Ga", "Ga", "Ga", "Ga", "Ga", "Pt", "Pt", "Pt"], "cartesian_positions_angstrom": [[1.23, 1.945, -15.043], [3.051, 6.712, -14.955], [-1.043, 9.732, -14.681], [-2.747, 4.624, -14.672], [0.94, 8.069, -14.71], [-3.778, 8.601, -14.437], [2.138, 4.367, -14.755], [-0.067, 5.692, -14.607], [-4.735, 6.203, -14.315], [0.062, 1.134, -13.085], [-1.96, 2.46, -12.864], [-2.43, 9.328, -12.511], [-4.184, 3.741, -12.557], [0.908, 3.611, -12.654], [-1.336, 4.808, -12.502], [-3.084, 6.81, -12.414], [-0.394, 7.42, -12.428], [-5.941, 5.489, -12.203], [3.343, 5.031, -12.376], [-0.046, 6.477, -10.808], [3.044, 6.082, -10.794], [-3.074, 6.372, -10.614], [-6.062, 6.303, -10.58], [-1.492, 3.464, -10.245], [1.494, 3.34, -10.214], [0.07, 9.51, -10.139], [-3.028, 9.44, -10.101], [-2.939, 2.345, -9.873], [-0.05, 2.334, -9.904], [-4.588, 8.512, -9.785], [-1.461, 8.536, -9.678], [1.527, 6.562, -9.598], [-0.04, 0.441, -9.504], [-1.514, 6.633, -9.449], [-4.565, 6.622, -9.393], [1.467, 4.702, -8.904], [-1.509, 4.736, -8.871], [-3.042, 10.809, -8.824], [-4.527, 4.7, -8.805], [3.028, 6.724, -8.156], [0.018, 6.748, -8.127], [-6.088, 6.744, -8.07], [-3.034, 6.762, -8.058], [0.005, 4.851, -7.436], [3.037, 4.848, -7.421], [-1.521, 10.979, -7.393], [-3.039, 4.85, -7.397], [-3.038, 2.936, -7.126], [-0.006, 2.937, -7.143], [-4.563, 9.078, -7.091], [-1.516, 9.084, -7.039], [-1.522, 1.941, -6.826], [0.003, 8.074, -6.799], [-6.085, 8.091, -6.782], [-3.04, 8.1, -6.761], [-3.049, 11.351, -6.262], [-4.553, 5.223, -6.255], [1.519, 5.202, -6.28], [-1.51, 5.202, -6.274], [0.003, 7.6, -5.031], [-1.519, 1.486, -5.047], [-3.041, 7.596, -5.013], [-6.079, 7.612, -5.023], [-3.038, 10.878, -4.484], [-4.557, 4.751, -4.484], [1.519, 4.751, -4.484], [-1.519, 4.751, -4.484], [0.0, 3.757, -4.196], [-4.557, 9.885, -4.196], [-3.038, 3.757, -4.196], [-1.519, 9.885, -4.196], [0.0, 1.848, -3.866], [-4.557, 7.976, -3.866], [1.519, 7.976, -3.866], [-1.519, 7.976, -3.866], [-3.038, 12.213, -3.178], [-4.557, 6.085, -3.178], [1.519, 6.085, -3.178], [-1.519, 6.085, -3.178], [0.0, 8.141, -2.462], [-1.519, 2.013, -2.462], [-3.038, 8.141, -2.462], [-6.076, 8.141, -2.462], [0.0, 6.251, -1.775], [3.038, 6.251, -1.775], [-3.038, 6.251, -1.775], [-6.076, 6.251, -1.775], [0.0, 4.341, -1.445], [3.038, 4.341, -1.445], [-3.038, 4.341, -1.445], [-1.519, 10.469, -1.445], [0.0, 9.476, -1.156], [-1.519, 3.348, -1.156], [-3.038, 9.476, -1.156], [1.519, 3.348, -1.156], [0.0, 0.476, -0.616], [-4.557, 6.604, -0.616], [1.519, 6.604, -0.616], [-1.519, 6.604, -0.616], [0.0, 9.008, 0.616], [-1.519, 2.88, 0.616], [-3.038, 9.008, 0.616], [1.519, 2.88, 0.616], [0.0, 0.008, 1.156], [-4.557, 6.136, 1.156], [1.519, 6.136, 1.156], [-1.519, 6.136, 1.156], [0.0, 5.143, 1.445], [3.038, 5.143, 1.445], [-3.038, 5.143, 1.445], [-6.076, 5.143, 1.445], [0.0, 3.233, 1.775], [-4.557, 9.361, 1.775], [-3.038, 3.233, 1.775], [-1.519, 9.361, 1.775], [0.0, 1.343, 2.462], [-4.557, 7.471, 2.462], [1.519, 7.471, 2.462], [-1.519, 7.471, 2.462], [0.0, 9.527, 3.178], [-1.519, 3.399, 3.178], [-3.038, 9.527, 3.178], [1.519, 3.399, 3.178], [0.0, 7.636, 3.866], [-1.519, 1.509, 3.866], [-3.038, 7.636, 3.866], [-6.076, 7.636, 3.866], [0.0, 5.727, 4.196], [3.038, 5.727, 4.196], [-3.038, 5.727, 4.196], [-6.076, 5.727, 4.196], [-4.557, 4.734, 4.484], [-1.519, 4.734, 4.484], [-3.038, 10.861, 4.484], [1.519, 4.734, 4.484], [0.0, 1.872, 5.048], [-4.56, 8.014, 5.031], [1.521, 8.002, 5.023], [-1.516, 8.018, 5.013], [-4.562, 4.262, 6.255], [-1.509, 4.262, 6.263], [-3.048, 10.411, 6.274], [1.518, 4.284, 6.281], [-1.517, 7.512, 6.761], [1.528, 7.521, 6.781], [-4.559, 7.539, 6.799], [0.004, 1.416, 6.826], [-3.04, 6.527, 7.035], [0.006, 6.534, 7.089], [3.046, 6.548, 7.142], [-6.076, 6.548, 7.124], [-1.52, 10.762, 7.396], [-3.038, 4.634, 7.393], [-0.0, 4.636, 7.422], [3.032, 4.634, 7.436], [-1.525, 8.851, 8.056], [-3.026, 2.74, 8.069], [-4.576, 8.866, 8.125], [0.007, 2.76, 8.156], [-4.59, 4.785, 8.804], [-1.518, 4.803, 8.825], [-3.05, 10.876, 8.872], [1.57, 4.783, 8.905], [0.006, 8.989, 9.39], [-3.047, 8.978, 9.447], [-1.48, 2.916, 9.505], [1.51, 2.923, 9.599], [-3.096, 7.075, 9.667], [0.028, 7.1, 9.783], [3.091, 7.151, 9.905], [-6.176, 7.139, 9.87], [-1.531, 6.173, 10.102], [-4.627, 6.106, 10.132], [1.544, 6.149, 10.21], [-3.063, 12.148, 10.244], [-3.057, 3.177, 10.579], [-1.484, 9.239, 10.609], [-0.006, 3.402, 10.799], [-4.513, 9.133, 10.81], [-0.316, 4.449, 12.379], [-3.176, 3.987, 12.203], [-4.162, 8.18, 12.424], [-1.473, 8.794, 12.406], [-3.224, 10.796, 12.501], [2.131, 5.861, 12.639], [-4.942, 5.731, 12.547], [-2.138, 6.281, 12.509], [0.436, 0.889, 12.866], [-1.586, 2.209, 13.079], [0.167, 9.397, 14.31], [-4.488, 9.916, 14.601], [0.897, 5.106, 14.74], [-0.792, 6.997, 14.441], [-5.502, 7.548, 14.705], [-1.813, 10.985, 14.669], [-3.528, 5.878, 14.673], [-0.024, 2.768, 14.95], [1.798, 7.53, 15.035], [-6.806, 6.747, 16.818], [-0.264, 4.51, 17.012], [-1.105, 8.837, 16.589], [-4.023, 7.957, 16.748], [2.396, 5.648, 16.903], [-3.03, 3.931, 16.455], [-1.359, 2.086, 17.027], [-1.996, 6.351, 16.588], [-3.108, 10.396, 16.765], [2.168, 7.385, 19.165], [-3.24, 5.635, 18.756], [-4.387, 9.658, 18.925], [0.308, 2.565, 18.972], [-0.54, 6.942, 18.558], [-1.576, 10.801, 18.806], [0.508, 9.279, 18.623], [-5.263, 7.166, 18.865], [1.12, 5.046, 19.1], [-0.767, 8.679, 20.818], [-6.504, 6.379, 20.982], [0.102, 4.269, 21.267], [-2.663, 3.696, 20.703], [-3.716, 7.584, 20.909], [2.734, 5.491, 21.135], [-2.856, 10.065, 20.966], [-0.945, 1.854, 21.146], [-1.569, 6.114, 20.698]]}, "structure_relaxed_in_r2scan": {"lattice_angstrom": [[4.557, 6.128, 0.0], [-7.596, 6.128, 0.0], [-1.574, 4.897, 37.761]], "species": ["Ga", "Ga", "Ga", "Ga", "Pt", "Ga", "Pt", "Ga", "Pt", "Pt", "Ga", "Pt", "Pt", "Ga", "Pt", "Ga", "Ga", "Ga", "Ga", "O", "O", "O", "O", "Ga", "Ga", "Ga", "Ga", "O", "O", "O", "O", "Ga", "Ga", "Ga", "Ga", "O", "O", "O", "O", "O", "O", "O", "O", "Ga", "Ga", "Ga", "Ga", "O", "O", "O", "O", "Ga", "Ga", "Ga", "Ga", "O", "O", "O", "O", "O", "O", "O", "O", "Ga", "Ga", "Ga", "Ga", "O", "O", "O", "O", "Ga", "Ga", "Ga", "Ga", "O", "O", "O", "O", "O", "O", "O", "O", "Ga", "Ga", "Ga", "Ga", "O", "O", "O", "O", "Ga", "Ga", "Ga", "Ga", "O", "O", "O", "O", "O", "O", "O", "O", "Ga", "Ga", "Ga", "Ga", "O", "O", "O", "O", "Ga", "Ga", "Ga", "Ga", "O", "O", "O", "O", "O", "O", "O", "O", "Ga", "Ga", "Ga", "Ga", "O", "O", "O", "O", "Ga", "Ga", "Ga", "Ga", "O", "O", "O", "O", "O", "O", "O", "O", "Ga", "Ga", "Ga", "Ga", "O", "O", "O", "O", "Ga", "Ga", "Ga", "Ga", "O", "O", "O", "O", "O", "O", "O", "O", "Ga", "Ga", "Ga", "Ga", "O", "O", "O", "O", "Ga", "Ga", "Ga", "Ga", "O", "O", "O", "O", "Ga", "Ga", "Ga", "Ga", "Pt", "Ga", "Pt", "Pt", "Ga", "Pt", "Pt", "Ga", "Pt", "Ga", "Pt", "Ga", "Ga", "Ga", "Ga", "Ga", "Ga", "Ga", "Ga", "Ga", "Ga", "Pt", "Pt", "Pt", "Ga", "Ga", "Ga", "Ga", "Ga", "Ga", "Pt", "Pt", "Pt", "Ga", "Ga", "Ga", "Ga", "Ga", "Ga", "Pt", "Pt", "Pt"], "cartesian_positions_angstrom": [[1.351, 1.933, -15.057], [3.085, 6.7, -14.973], [-1.013, 9.716, -14.681], [-2.718, 4.548, -14.748], [1.008, 8.115, -14.799], [-3.712, 8.52, -14.53], [2.223, 4.367, -14.647], [0.025, 5.703, -14.632], [-4.675, 6.118, -14.334], [0.13, 1.134, -13.125], [-1.928, 2.432, -12.885], [-2.504, 9.382, -12.568], [-4.169, 3.655, -12.554], [0.9, 3.619, -12.629], [-1.359, 4.822, -12.616], [-3.05, 6.846, -12.42], [-0.371, 7.379, -12.404], [-5.884, 5.471, -12.187], [3.365, 5.076, -12.356], [-0.039, 6.481, -10.753], [3.027, 6.11, -10.781], [-3.084, 6.414, -10.613], [-6.061, 6.296, -10.569], [-1.524, 3.463, -10.244], [1.469, 3.341, -10.215], [0.05, 9.507, -10.131], [-3.038, 9.456, -10.137], [-2.958, 2.36, -9.817], [-0.077, 2.345, -9.87], [-4.602, 8.531, -9.775], [-1.484, 8.549, -9.666], [1.518, 6.575, -9.576], [-0.046, 0.449, -9.51], [-1.522, 6.648, -9.452], [-4.57, 6.637, -9.397], [1.465, 4.702, -8.878], [-1.521, 4.746, -8.867], [-3.049, 10.818, -8.817], [-4.535, 4.709, -8.789], [3.024, 6.732, -8.14], [0.007, 6.756, -8.1], [-6.096, 6.758, -8.063], [-3.042, 6.771, -8.049], [0.0, 4.864, -7.44], [3.032, 4.855, -7.433], [-1.527, 10.993, -7.405], [-3.046, 4.864, -7.403], [-3.04, 2.954, -7.085], [-0.013, 2.953, -7.111], [-4.567, 9.09, -7.066], [-1.518, 9.101, -7.015], [-1.526, 1.95, -6.825], [-0.001, 8.089, -6.796], [-6.09, 8.104, -6.783], [-3.041, 8.115, -6.766], [-3.053, 11.351, -6.255], [-4.561, 5.228, -6.245], [1.517, 5.202, -6.269], [-1.516, 5.202, -6.266], [0.002, 7.614, -5.021], [-1.519, 1.499, -5.038], [-3.04, 7.614, -5.008], [-6.08, 7.627, -5.016], [-3.038, 10.878, -4.484], [-4.557, 4.751, -4.484], [1.519, 4.751, -4.484], [-1.519, 4.751, -4.484], [0.0, 3.757, -4.196], [-4.557, 9.885, -4.196], [-3.038, 3.757, -4.196], [-1.519, 9.885, -4.196], [0.0, 1.848, -3.866], [-4.557, 7.976, -3.866], [1.519, 7.976, -3.866], [-1.519, 7.976, -3.866], [-3.038, 12.213, -3.178], [-4.557, 6.085, -3.178], [1.519, 6.085, -3.178], [-1.519, 6.085, -3.178], [0.0, 8.141, -2.462], [-1.519, 2.013, -2.462], [-3.038, 8.141, -2.462], [-6.076, 8.141, -2.462], [0.0, 6.251, -1.775], [3.038, 6.251, -1.775], [-3.038, 6.251, -1.775], [-6.076, 6.251, -1.775], [0.0, 4.341, -1.445], [3.038, 4.341, -1.445], [-3.038, 4.341, -1.445], [-1.519, 10.469, -1.445], [0.0, 9.476, -1.156], [-1.519, 3.348, -1.156], [-3.038, 9.476, -1.156], [1.519, 3.348, -1.156], [0.0, 0.476, -0.616], [-4.557, 6.604, -0.616], [1.519, 6.604, -0.616], [-1.519, 6.604, -0.616], [0.0, 9.008, 0.616], [-1.519, 2.88, 0.616], [-3.038, 9.008, 0.616], [1.519, 2.88, 0.616], [0.0, 0.008, 1.156], [-4.557, 6.136, 1.156], [1.519, 6.136, 1.156], [-1.519, 6.136, 1.156], [0.0, 5.143, 1.445], [3.038, 5.143, 1.445], [-3.038, 5.143, 1.445], [-6.076, 5.143, 1.445], [0.0, 3.233, 1.775], [-4.557, 9.361, 1.775], [-3.038, 3.233, 1.775], [-1.519, 9.361, 1.775], [0.0, 1.343, 2.462], [-4.557, 7.471, 2.462], [1.519, 7.471, 2.462], [-1.519, 7.471, 2.462], [0.0, 9.527, 3.178], [-1.519, 3.399, 3.178], [-3.038, 9.527, 3.178], [1.519, 3.399, 3.178], [0.0, 7.636, 3.866], [-1.519, 1.509, 3.866], [-3.038, 7.636, 3.866], [-6.076, 7.636, 3.866], [0.0, 5.727, 4.196], [3.038, 5.727, 4.196], [-3.038, 5.727, 4.196], [-6.076, 5.727, 4.196], [-4.557, 4.734, 4.484], [-1.519, 4.734, 4.484], [-3.038, 10.861, 4.484], [1.519, 4.734, 4.484], [0.001, 1.857, 5.038], [-4.558, 7.998, 5.021], [1.523, 7.985, 5.016], [-1.516, 7.998, 5.008], [-4.552, 4.255, 6.244], [-1.501, 4.26, 6.254], [-3.039, 10.408, 6.266], [1.525, 4.28, 6.269], [-1.513, 7.496, 6.765], [1.535, 7.506, 6.782], [-4.553, 7.521, 6.796], [0.01, 1.404, 6.825], [-3.036, 6.51, 7.015], [0.013, 6.52, 7.065], [3.054, 6.529, 7.111], [-6.071, 6.528, 7.087], [-1.508, 10.746, 7.403], [-3.027, 4.617, 7.403], [0.011, 4.627, 7.432], [3.042, 4.618, 7.44], [-1.51, 8.839, 8.049], [-3.012, 2.725, 8.06], [-4.558, 8.853, 8.102], [0.022, 2.75, 8.14], [-4.573, 4.774, 8.788], [-1.501, 4.792, 8.815], [-3.031, 10.864, 8.867], [1.581, 4.779, 8.877], [0.023, 8.974, 9.396], [-3.026, 8.962, 9.452], [-1.462, 2.904, 9.508], [1.531, 2.906, 9.578], [-3.064, 7.06, 9.665], [0.056, 7.08, 9.772], [3.126, 7.137, 9.868], [-6.147, 7.121, 9.825], [-1.508, 6.155, 10.132], [-4.596, 6.101, 10.133], [1.579, 6.141, 10.213], [-3.027, 12.145, 10.244], [-3.041, 3.184, 10.565], [-1.462, 9.196, 10.612], [0.022, 3.373, 10.779], [-4.507, 9.126, 10.756], [-0.305, 4.407, 12.356], [-3.201, 4.004, 12.186], [-4.163, 8.225, 12.404], [-1.487, 8.766, 12.419], [-3.174, 10.79, 12.614], [2.162, 5.858, 12.624], [-4.916, 5.815, 12.556], [-2.034, 6.228, 12.562], [0.444, 0.918, 12.884], [-1.617, 2.213, 13.12], [0.157, 9.477, 14.332], [-4.541, 9.9, 14.637], [0.852, 5.104, 14.647], [-0.803, 7.08, 14.511], [-5.519, 7.491, 14.793], [-1.798, 11.051, 14.741], [-3.506, 5.881, 14.684], [-0.006, 2.769, 14.963], [1.731, 7.533, 15.056], [-6.874, 6.774, 16.849], [-0.313, 4.549, 16.964], [-1.111, 8.899, 16.65], [-4.061, 8.012, 16.777], [2.309, 5.68, 16.897], [-3.037, 3.978, 16.502], [-1.393, 2.08, 17.04], [-2.049, 6.441, 16.645], [-3.169, 10.452, 16.785], [2.094, 7.376, 19.165], [-3.273, 5.616, 18.784], [-4.444, 9.671, 18.933], [0.248, 2.604, 18.969], [-0.564, 6.973, 18.589], [-1.62, 10.806, 18.822], [0.491, 9.305, 18.672], [-5.309, 7.176, 18.875], [1.041, 5.043, 19.083], [-0.785, 8.676, 20.855], [-6.561, 6.341, 20.97], [0.001, 4.249, 21.249], [-2.719, 3.672, 20.8], [-3.755, 7.585, 20.908], [2.634, 5.455, 21.109], [-2.902, 10.033, 20.974], [-0.977, 1.778, 21.105], [-1.643, 6.148, 20.714]]}}, {"contact_face": "(110)", "contact_strains_percent": [2.4, -2.6], "area_angstrom2": 74.5, "formula": "Ga106O98Pt22", "electron_barrier_eV": 0.93, "hole_barrier_eV": 3.25, "interface_energy_J_per_m2": 1.37, "rough_electron_barriers_at_the_semiconductors_upper_and_lower_faces_from_the_field_in_its_middle_eV": [0.31, 1.56], "k_mesh": [4, 2, 1], "largest_force_eV_per_angstrom": 0.074, "relaxation_settled": true, "thickest_mixed_layer_angstrom": 0.0, "contact_atoms": 64, "contact_atoms_over_3.6_angstrom_from_the_semiconductors": 44, "structure_from_the_learned_potential": {"lattice_angstrom": [[-6.077, 0.0, 0.0], [0.0, -12.256, 0.0], [-3.0, 1.356, 38.025]], "species": ["Ga", "Pt", "Ga", "Ga", "Ga", "Ga", "Ga", "Pt", "Pt", "Pt", "Ga", "Pt", "Ga", "Pt", "Pt", "Ga", "Ga", "Ga", "Ga", "O", "O", "O", "O", "Ga", "Ga", "Ga", "Ga", "O", "O", "O", "O", "Ga", "Ga", "Ga", "Ga", "O", "O", "O", "O", "O", "O", "O", "O", "Ga", "Ga", "Ga", "Ga", "O", "O", "O", "O", "Ga", "Ga", "Ga", "Ga", "O", "O", "O", "O", "O", "O", "O", "O", "Ga", "Ga", "Ga", "Ga", "O", "O", "O", "O", "Ga", "Ga", "Ga", "Ga", "O", "O", "O", "O", "O", "O", "O", "O", "Ga", "Ga", "Ga", "Ga", "O", "O", "O", "O", "Ga", "Ga", "Ga", "Ga", "O", "O", "O", "O", "O", "O", "O", "O", "Ga", "Ga", "Ga", "Ga", "O", "O", "O", "O", "Ga", "Ga", "Ga", "Ga", "O", "O", "O", "O", "O", "O", "O", "O", "Ga", "Ga", "Ga", "Ga", "O", "O", "O", "O", "Ga", "Ga", "Ga", "Ga", "O", "O", "O", "O", "O", "O", "O", "O", "Ga", "Ga", "Ga", "Ga", "O", "O", "O", "O", "Ga", "Ga", "Ga", "Ga", "O", "O", "O", "O", "O", "O", "O", "O", "Ga", "Ga", "Ga", "Ga", "O", "O", "O", "O", "Ga", "Ga", "Ga", "Ga", "O", "O", "O", "O", "O", "O", "Ga", "Ga", "Ga", "Ga", "Ga", "Ga", "Pt", "Pt", "Pt", "Pt", "Pt", "Ga", "Pt", "Ga", "Ga", "Ga", "Ga", "Ga", "Ga", "Ga", "Ga", "Ga", "Ga", "Ga", "Pt", "Pt", "Pt", "Ga", "Ga", "Ga", "Ga", "Ga", "Ga", "Pt", "Pt", "Pt", "Ga", "Ga", "Ga", "Ga", "Ga", "Ga", "Pt", "Pt", "Pt"], "cartesian_positions_angstrom": [[-0.022, -8.285, -14.863], [-1.642, -10.286, -14.968], [-3.216, -8.166, -14.862], [-3.094, -4.097, -14.672], [-6.055, 0.015, -14.81], [-3.238, -0.059, -14.839], [-0.089, -4.062, -14.641], [-1.576, -1.976, -14.556], [-1.614, -6.164, -14.466], [-4.629, -4.175, -12.747], [-3.198, -10.298, -12.932], [-4.721, -12.168, -12.752], [-3.314, -2.025, -12.673], [-4.682, -8.335, -12.709], [-1.527, -8.458, -12.664], [-3.217, -6.296, -12.444], [-0.057, -6.262, -12.421], [-0.699, -1.375, -12.136], [-0.383, -10.566, -11.992], [-1.352, -12.004, -10.931], [-3.073, -5.986, -10.621], [-0.063, -5.952, -10.606], [-4.528, -12.174, -10.614], [-3.063, -2.734, -10.239], [-4.542, -8.803, -10.262], [-1.576, -8.758, -10.219], [-0.06, -2.756, -10.2], [-0.02, -9.92, -10.042], [-4.597, -3.742, -9.881], [-3.042, -9.877, -9.881], [-1.575, -3.765, -9.83], [-2.991, -11.782, -9.56], [-4.594, -5.648, -9.457], [-1.564, -5.629, -9.45], [-6.011, -11.84, -9.422], [-2.987, -1.412, -8.875], [-4.584, -7.576, -8.842], [-1.538, -7.555, -8.819], [-0.007, -1.454, -8.798], [-1.503, -11.619, -8.186], [-4.542, -11.634, -8.09], [-3.068, -5.514, -8.081], [-0.007, -5.505, -8.078], [-1.516, -1.301, -7.43], [-4.548, -1.272, -7.41], [-0.01, -7.415, -7.417], [-3.052, -7.42, -7.41], [-0.006, -9.338, -7.182], [-4.548, -3.179, -7.112], [-3.039, -9.326, -7.121], [-1.519, -3.194, -7.087], [-1.522, -10.313, -6.816], [-4.56, -10.296, -6.789], [-3.038, -4.173, -6.781], [-6.068, -4.165, -6.782], [-4.569, -7.07, -6.27], [-3.025, -0.91, -6.275], [-1.526, -7.06, -6.268], [-0.004, -0.903, -6.265], [-4.56, -10.769, -5.029], [-3.041, -4.658, -5.024], [-1.518, -10.771, -5.045], [0.004, -4.652, -5.024], [-4.557, -7.505, -4.484], [-3.038, -1.377, -4.484], [-1.519, -7.505, -4.484], [0.0, -1.377, -4.484], [-4.557, -2.371, -4.196], [-3.038, -8.498, -4.196], [-1.519, -2.371, -4.196], [0.0, -8.498, -4.196], [-4.557, -4.28, -3.866], [-3.038, -10.408, -3.866], [-1.519, -4.28, -3.866], [0.0, -10.408, -3.866], [-4.557, -6.171, -3.178], [-3.038, -0.043, -3.178], [-1.519, -6.171, -3.178], [0.0, -0.043, -3.178], [-4.557, -10.242, -2.462], [-3.038, -4.115, -2.462], [-1.519, -10.242, -2.462], [0.0, -4.115, -2.462], [-4.557, -12.133, -1.775], [-3.038, -6.005, -1.775], [-1.519, -12.133, -1.775], [0.0, -6.005, -1.775], [-4.557, -1.787, -1.445], [-3.038, -7.915, -1.445], [-1.519, -1.787, -1.445], [0.0, -7.915, -1.445], [-4.557, -8.908, -1.156], [-3.038, -2.78, -1.156], [-1.519, -8.908, -1.156], [0.0, -2.78, -1.156], [-4.557, -5.652, -0.616], [-3.038, -11.78, -0.616], [-1.519, -5.652, -0.616], [0.0, -11.78, -0.616], [-4.557, -9.376, 0.616], [-3.038, -3.248, 0.616], [-1.519, -9.376, 0.616], [0.0, -3.248, 0.616], [-4.557, -6.119, 1.156], [-3.038, -12.247, 1.156], [-1.519, -6.119, 1.156], [0.0, -12.247, 1.156], [-4.557, -0.985, 1.445], [-3.038, -7.113, 1.445], [-1.519, -0.985, 1.445], [0.0, -7.113, 1.445], [-4.557, -2.894, 1.775], [-3.038, -9.022, 1.775], [-1.519, -2.894, 1.775], [0.0, -9.022, 1.775], [-4.557, -4.785, 2.462], [-3.038, -10.913, 2.462], [-1.519, -4.785, 2.462], [0.0, -10.913, 2.462], [-4.557, -8.857, 3.178], [-3.038, -2.729, 3.178], [-1.519, -8.857, 3.178], [0.0, -2.729, 3.178], [-4.557, -10.747, 3.866], [-3.038, -4.619, 3.866], [-1.519, -10.747, 3.866], [0.0, -4.619, 3.866], [-4.557, -0.401, 4.196], [-3.038, -6.529, 4.196], [-1.519, -0.401, 4.196], [0.0, -6.529, 4.196], [-4.557, -7.522, 4.484], [-3.038, -1.394, 4.484], [-1.519, -7.522, 4.484], [0.0, -1.394, 4.484], [-4.551, -4.243, 5.058], [-3.036, -10.38, 5.043], [-1.523, -4.249, 5.026], [-0.002, -10.379, 5.045], [-4.552, -7.972, 6.288], [-3.06, -1.844, 6.272], [-1.515, -7.961, 6.288], [0.014, -1.865, 6.264], [-1.528, -4.778, 6.757], [-4.545, -4.738, 6.809], [-3.033, -10.821, 6.805], [-0.002, -10.818, 6.808], [-6.069, -5.705, 7.122], [-4.557, -11.802, 7.161], [-1.518, -11.831, 7.154], [-3.042, -5.712, 7.188], [-1.522, -1.492, 7.359], [-4.558, -1.453, 7.405], [-6.071, -7.615, 7.443], [-3.032, -7.63, 7.449], [-1.567, -3.39, 8.015], [-3.024, -9.522, 8.149], [-6.059, -9.512, 8.15], [-4.546, -3.416, 8.214], [-6.021, -1.364, 8.785], [-3.066, -1.337, 8.84], [-4.542, -7.447, 8.871], [-1.515, -7.444, 8.879], [-0.097, -3.333, 9.286], [-3.029, -3.192, 9.535], [-1.497, -9.312, 9.553], [-4.548, -9.348, 9.561], [-0.028, -5.138, 9.808], [-1.425, -11.244, 9.919], [-4.494, -11.268, 9.988], [-3.03, -5.094, 10.039], [-6.002, -0.024, 10.067], [-2.948, 0.033, 10.09], [-4.598, -6.17, 10.215], [-1.494, -6.232, 10.336], [-1.419, -2.856, 10.504], [-3.052, -9.05, 10.702], [-6.045, -9.012, 10.719], [-4.118, -3.045, 11.266], [-5.933, -0.857, 11.721], [-2.73, -0.699, 11.801], [-1.31, -2.002, 12.143], [-3.275, -4.562, 12.182], [-4.328, -1.531, 12.492], [-5.448, -5.778, 12.581], [-2.97, -8.813, 12.564], [-0.221, -8.89, 12.586], [-1.621, -6.691, 12.779], [-1.607, -10.94, 12.92], [-1.297, -4.004, 13.503], [-4.628, -8.781, 14.477], [-4.656, -4.868, 14.822], [0.02, -10.975, 14.739], [-4.478, -0.747, 14.857], [-3.123, -10.862, 14.799], [-3.002, -6.797, 14.908], [-3.018, -2.814, 14.907], [-0.214, -6.872, 14.963], [-6.003, -2.672, 15.026], [-3.068, -0.708, 16.988], [-3.16, -4.806, 16.996], [-3.169, -8.883, 16.78], [-6.066, -4.832, 17.025], [-6.026, -8.896, 16.782], [-6.031, -0.674, 16.948], [-1.586, -6.872, 17.072], [-1.537, -10.894, 16.835], [-1.54, -2.78, 17.012], [-0.093, -2.725, 19.135], [-0.001, -6.835, 19.06], [-0.066, -10.956, 18.959], [-3.129, -6.827, 19.078], [-3.034, -10.935, 18.948], [-3.001, -2.744, 19.144], [-4.603, -8.923, 18.924], [-4.581, -0.726, 19.106], [-4.598, -4.738, 19.158], [-3.159, -4.759, 21.323], [-3.082, -8.923, 21.021], [-3.162, -0.726, 21.269], [-6.123, -8.91, 21.014], [-6.021, -0.74, 21.255], [-6.033, -4.754, 21.289], [-1.555, -10.998, 21.031], [-1.554, -2.744, 21.277], [-1.56, -6.798, 21.078]]}, "structure_relaxed_in_r2scan": {"lattice_angstrom": [[-6.077, 0.0, 0.0], [0.0, -12.256, 0.0], [-3.068, 1.368, 37.926]], "species": ["Ga", "Pt", "Ga", "Ga", "Ga", "Ga", "Ga", "Pt", "Pt", "Pt", "Ga", "Pt", "Ga", "Pt", "Pt", "Ga", "Ga", "Ga", "Ga", "O", "O", "O", "O", "Ga", "Ga", "Ga", "Ga", "O", "O", "O", "O", "Ga", "Ga", "Ga", "Ga", "O", "O", "O", "O", "O", "O", "O", "O", "Ga", "Ga", "Ga", "Ga", "O", "O", "O", "O", "Ga", "Ga", "Ga", "Ga", "O", "O", "O", "O", "O", "O", "O", "O", "Ga", "Ga", "Ga", "Ga", "O", "O", "O", "O", "Ga", "Ga", "Ga", "Ga", "O", "O", "O", "O", "O", "O", "O", "O", "Ga", "Ga", "Ga", "Ga", "O", "O", "O", "O", "Ga", "Ga", "Ga", "Ga", "O", "O", "O", "O", "O", "O", "O", "O", "Ga", "Ga", "Ga", "Ga", "O", "O", "O", "O", "Ga", "Ga", "Ga", "Ga", "O", "O", "O", "O", "O", "O", "O", "O", "Ga", "Ga", "Ga", "Ga", "O", "O", "O", "O", "Ga", "Ga", "Ga", "Ga", "O", "O", "O", "O", "O", "O", "O", "O", "Ga", "Ga", "Ga", "Ga", "O", "O", "O", "O", "Ga", "Ga", "Ga", "Ga", "O", "O", "O", "O", "O", "O", "O", "O", "Ga", "Ga", "Ga", "Ga", "O", "O", "O", "O", "Ga", "Ga", "Ga", "Ga", "O", "O", "O", "O", "O", "O", "Ga", "Ga", "Ga", "Ga", "Ga", "Ga", "Pt", "Pt", "Pt", "Pt", "Pt", "Ga", "Pt", "Ga", "Ga", "Ga", "Ga", "Ga", "Ga", "Ga", "Ga", "Ga", "Ga", "Ga", "Pt", "Pt", "Pt", "Ga", "Ga", "Ga", "Ga", "Ga", "Ga", "Pt", "Pt", "Pt", "Ga", "Ga", "Ga", "Ga", "Ga", "Ga", "Pt", "Pt", "Pt"], "cartesian_positions_angstrom": [[-0.014, -8.357, -14.884], [-1.656, -10.312, -15.052], [-3.191, -8.179, -14.849], [-3.02, -4.184, -14.789], [-6.078, -0.027, -14.852], [-3.226, -0.115, -14.857], [-0.099, -4.16, -14.775], [-1.594, -2.058, -14.698], [-1.565, -6.25, -14.371], [-4.582, -4.143, -12.914], [-3.213, -10.323, -13.023], [-4.747, -12.179, -12.767], [-3.126, -1.997, -12.648], [-4.684, -8.365, -12.712], [-1.493, -8.543, -12.642], [-3.184, -6.338, -12.417], [0.014, -6.223, -12.422], [-0.092, -2.065, -12.651], [-0.534, -10.739, -11.899], [-1.431, -11.963, -10.737], [-3.058, -5.975, -10.615], [-0.051, -5.924, -10.611], [-4.558, -12.176, -10.611], [-3.05, -2.688, -10.246], [-4.561, -8.795, -10.253], [-1.575, -8.794, -10.187], [-0.05, -2.727, -10.237], [-0.007, -9.914, -9.995], [-4.577, -3.715, -9.884], [-3.075, -9.843, -9.812], [-1.562, -3.729, -9.834], [-3.002, -11.767, -9.576], [-4.585, -5.61, -9.473], [-1.553, -5.604, -9.463], [-6.04, -11.847, -9.405], [-3.009, -1.4, -8.833], [-4.586, -7.544, -8.822], [-1.531, -7.541, -8.808], [-0.017, -1.462, -8.798], [-1.511, -11.619, -8.102], [-4.565, -11.629, -8.072], [-3.06, -5.491, -8.08], [-0.011, -5.479, -8.077], [-1.526, -1.272, -7.429], [-4.545, -1.264, -7.426], [-0.007, -7.386, -7.426], [-3.054, -7.395, -7.424], [-0.007, -9.305, -7.128], [-4.552, -3.166, -7.08], [-3.043, -9.294, -7.064], [-1.526, -3.171, -7.057], [-1.525, -10.29, -6.801], [-4.563, -10.284, -6.797], [-3.04, -4.158, -6.785], [-6.076, -4.142, -6.786], [-4.567, -7.042, -6.253], [-3.035, -0.906, -6.251], [-1.526, -7.041, -6.255], [-0.0, -0.916, -6.253], [-4.56, -10.752, -5.017], [-3.04, -4.638, -5.012], [-1.518, -10.754, -5.02], [0.002, -4.631, -5.014], [-4.557, -7.505, -4.484], [-3.038, -1.377, -4.484], [-1.519, -7.505, -4.484], [0.0, -1.377, -4.484], [-4.557, -2.371, -4.196], [-3.038, -8.498, -4.196], [-1.519, -2.371, -4.196], [0.0, -8.498, -4.196], [-4.557, -4.28, -3.866], [-3.038, -10.408, -3.866], [-1.519, -4.28, -3.866], [0.0, -10.408, -3.866], [-4.557, -6.171, -3.178], [-3.038, -0.043, -3.178], [-1.519, -6.171, -3.178], [0.0, -0.043, -3.178], [-4.557, -10.242, -2.462], [-3.038, -4.115, -2.462], [-1.519, -10.242, -2.462], [0.0, -4.115, -2.462], [-4.557, -12.133, -1.775], [-3.038, -6.005, -1.775], [-1.519, -12.133, -1.775], [0.0, -6.005, -1.775], [-4.557, -1.787, -1.445], [-3.038, -7.915, -1.445], [-1.519, -1.787, -1.445], [0.0, -7.915, -1.445], [-4.557, -8.908, -1.156], [-3.038, -2.78, -1.156], [-1.519, -8.908, -1.156], [0.0, -2.78, -1.156], [-4.557, -5.652, -0.616], [-3.038, -11.78, -0.616], [-1.519, -5.652, -0.616], [0.0, -11.78, -0.616], [-4.557, -9.376, 0.616], [-3.038, -3.248, 0.616], [-1.519, -9.376, 0.616], [0.0, -3.248, 0.616], [-4.557, -6.119, 1.156], [-3.038, -12.247, 1.156], [-1.519, -6.119, 1.156], [0.0, -12.247, 1.156], [-4.557, -0.985, 1.445], [-3.038, -7.113, 1.445], [-1.519, -0.985, 1.445], [0.0, -7.113, 1.445], [-4.557, -2.894, 1.775], [-3.038, -9.022, 1.775], [-1.519, -2.894, 1.775], [0.0, -9.022, 1.775], [-4.557, -4.785, 2.462], [-3.038, -10.913, 2.462], [-1.519, -4.785, 2.462], [0.0, -10.913, 2.462], [-4.557, -8.857, 3.178], [-3.038, -2.729, 3.178], [-1.519, -8.857, 3.178], [0.0, -2.729, 3.178], [-4.557, -10.747, 3.866], [-3.038, -4.619, 3.866], [-1.519, -10.747, 3.866], [0.0, -4.619, 3.866], [-4.557, -0.401, 4.196], [-3.038, -6.529, 4.196], [-1.519, -0.401, 4.196], [0.0, -6.529, 4.196], [-4.557, -7.522, 4.484], [-3.038, -1.394, 4.484], [-1.519, -7.522, 4.484], [0.0, -1.394, 4.484], [-4.552, -4.261, 5.045], [-3.036, -10.396, 5.028], [-1.521, -4.265, 5.013], [-0.002, -10.399, 5.03], [-4.547, -7.974, 6.27], [-3.055, -1.858, 6.258], [-1.511, -7.963, 6.274], [0.019, -1.873, 6.249], [-1.522, -4.781, 6.762], [-4.544, -4.737, 6.818], [-3.032, -10.84, 6.801], [-0.002, -10.842, 6.805], [-6.064, -5.716, 7.089], [-4.553, -11.83, 7.117], [-1.519, -11.86, 7.102], [-3.04, -5.722, 7.13], [-1.518, -1.52, 7.372], [-4.551, -1.482, 7.415], [-6.066, -7.622, 7.454], [-3.026, -7.632, 7.458], [-1.544, -3.402, 8.008], [-3.017, -9.532, 8.121], [-6.055, -9.525, 8.118], [-4.545, -3.415, 8.203], [-6.024, -1.364, 8.766], [-3.063, -1.362, 8.827], [-4.539, -7.462, 8.837], [-1.502, -7.439, 8.861], [-0.093, -3.344, 9.3], [-3.04, -3.22, 9.595], [-1.494, -9.316, 9.533], [-4.539, -9.357, 9.547], [0.008, -5.138, 9.814], [-1.433, -11.26, 9.847], [-4.486, -11.284, 9.944], [-3.03, -5.11, 9.97], [-6.007, -0.018, 10.055], [-2.943, 0.016, 10.075], [-4.566, -6.179, 10.224], [-1.484, -6.177, 10.361], [-1.414, -2.844, 10.496], [-3.034, -9.064, 10.674], [-6.049, -9.075, 10.677], [-4.134, -3.011, 11.277], [-5.952, -0.838, 11.708], [-2.718, -0.688, 11.786], [-1.307, -2.026, 12.154], [-3.449, -4.435, 12.42], [-4.334, -1.443, 12.521], [-5.101, -6.461, 12.625], [-2.896, -8.827, 12.533], [-0.245, -8.945, 12.537], [-1.56, -6.665, 12.781], [-1.575, -11.001, 12.909], [-1.308, -3.982, 13.544], [-4.613, -8.608, 14.308], [-4.722, -4.919, 14.652], [0.092, -10.883, 14.717], [-4.477, -0.732, 14.876], [-3.221, -10.78, 14.714], [-2.971, -6.73, 14.924], [-3.041, -2.828, 14.976], [-0.293, -6.809, 14.985], [-5.945, -2.715, 15.087], [-3.07, -0.689, 16.995], [-3.214, -4.773, 16.961], [-3.162, -8.845, 16.692], [-6.057, -4.82, 17.003], [-6.073, -8.872, 16.682], [-6.067, -0.671, 16.921], [-1.619, -6.808, 17.102], [-1.569, -10.901, 16.681], [-1.546, -2.773, 17.039], [-0.01, -2.696, 19.084], [0.008, -6.845, 19.021], [-0.124, -10.94, 18.832], [-3.194, -6.863, 19.033], [-3.063, -10.888, 18.806], [-3.14, -2.706, 19.065], [-4.648, -8.942, 18.786], [-4.602, -0.621, 19.054], [-4.61, -4.766, 19.114], [-3.225, -4.824, 21.279], [-3.136, -8.904, 20.906], [-3.122, -0.79, 21.144], [-6.204, -8.92, 20.865], [-6.164, -0.764, 21.09], [-6.028, -4.822, 21.239], [-1.638, -10.981, 20.912], [-1.59, -2.871, 21.094], [-1.589, -6.807, 20.99]]}}], "notes_on_the_results": {"notes": ["at electron barriers under 0.31 eV the Fermi level is inside r²SCAN's own conduction band, whose electrons may hold the barrier up", "the search could add or remove atoms at the chemical potentials given, as if from a reservoir, and the interface energy includes what that gained; had the two crystals been their only source, with pure elements left over, the same cells would give 1.38 J/m², or less if those elements reacted in turn", "the valence edge is the highest level on the k-mesh, without spin–orbit coupling, so the gap and the hole barrier may be a little over this method's converged values"]}, "run_times": ["structure search with the learned potential PET-MAD, 4 runs (215 to 226 atoms): 736 to 1,456 s each on 16 vCPUs (AMD EPYC).", "r²SCAN relaxation, 4 runs (215 to 226 atoms): 484 to 826 s each on 16 vCPUs (Intel Xeon).", "r²SCAN single point (223 atoms): 1,046 s on 60 vCPUs (AMD EPYC).", "r²SCAN single point, 2 runs (215 to 226 atoms): 212 to 229 s each on 16 vCPUs (AMD EPYC).", "r²SCAN single point (225 atoms): 363 s on 60 vCPUs (Intel Xeon)."]}